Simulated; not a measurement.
{"formula": "Sb2TeS5", "space_group": "Cmcm", "property": "refractive index and optical absorption", "method": {"name": "r²SCAN+rVV10 by independent particles, moved to HSE06's gap, without excitons, local fields, phonons or spin–orbit coupling", "program": "dft", "known_error": "In our tests on 54 crystals with direct gaps over 1.2 eV, it missed the refractive index measured below the gap by 3% on average, while Abbe numbers were about a quarter too high, and absorption near the edge was often only half the measured."}, "notes": ["Local fields would lower the index and the absorption most for light polarised perpendicular to its layers. In our tests on four layered semiconductors, that index less the one within the layers was 0.2 to 0.6 too high, so a large birefringence may be half the real one, and a small one many times too small or of the wrong sign. If p, d or f levels of Sb and Te form a band edge, spin–orbit coupling mixes them, which can brighten a weak or forbidden transition, though not one that parity forbids, and can shrink the spread between polarisations.", "Coordinates of k are in the reciprocal axes of the conventional cell.", "The remaining notes are on the crystal's structure and ground state.", "Without spin–orbit coupling, a narrow gap in r²SCAN+rVV10 of a compound of Sb, Te, Hg or Tl can be too wide as well as too narrow."], "caution": "Some of these results are doubtful; see the notes after them.", "values": {"refractive_index_at_long_wavelengths": 3.87, "electronic_permittivity": 15.0, "refractive_index_at_589_nm": 3.42, "refractive_index_at_589_nm_by_polarisation": {"along a": 3.4, "along b": 3.4, "along c": 4.07}, "birefringence_at_long_wavelengths": 2.253, "birefringence_at_589_nm": 0.669, "abbe_number": null, "onset_of_direct_absorption_at_1_per_μm_eV": 0.93, "onset_above_band_gap_eV": 0.25, "onset_of_direct_absorption_at_10_per_μm_eV": 1.02, "direct_absorption_at_589_nm_per_μm": 26, "efficiency_of_an_ideal_solar_cell_0.5_μm_thick_by_direct_absorption_percent": 19.1}, "structure": {"cell": {"a": 5.376, "b": 14.383, "c": 12.362}, "sites": [["Sb", "8f", 0, 0.1677, 0.0648], ["Te", "4c", 0, 0.8305, 0.25], ["S", "4c", 0, 0.289, 0.25], ["S", "8f", 0, 0.0589, 0.609], ["S", "8f", 0, 0.3082, 0.5488]], "relaxed_in": "r²SCAN+rVV10", "starting_structure": "a calculated one from the Alexandria database"}, "ground_state": {"method": "r²SCAN+rVV10", "program": "dft", "energy_above_hull_meV_per_atom": 120, "magnetic_order": "none"}, "notes_on_the_results": {"notes": ["Every transition is moved up by 0.29 eV, which makes the least direct gap 0.82 eV, as in HSE06. The band gap in HSE06 is 0.68 eV, and without phonons nothing is absorbed between the two.", "The transition across r²SCAN+rVV10's least direct gap, at a point near k = (0.52, 0.13, 0), is weak: its Kane energy 2|p|²/m is 0.22 eV, as a mean over polarisations (0.00 along a, 0.00 along b and 0.67 along c). The first transition at that point whose mean Kane energy is 1 eV or more lies 0.22 eV higher.", "Some polarisation reaches 1 per μm at 0.83 eV, and at 0.95 eV all of them do, a spread of 0.12 eV. By axis, it is first reached at 0.93 eV along a, 0.95 eV along b and 0.83 eV along c. In between, the strongest absorption falls back to 1.5 per μm, at 0.94 eV.", "Up to 8 eV, the mean ε₂, smoothed, has peaks of 18 at 1.2 eV, 11 at 2.5 eV, 11 at 3.2 eV and 12 at 4.0 eV.", "Light of 589 nm lies above the direct gap, so the index there is the real part of a complex one, which we haven't tested and which can change fast with the wavelength. The mean index rises by 0.1177 from 656 to 486 nm, for an Abbe number of 20.4, which doesn't count, since the crystal absorbs at or near those wavelengths.", "Sunlight (AM1.5G) offers 61.1 mA/cm² above the band gap of 0.68 eV, of which a film 500 nm thick on a mirror, with no reflection at its front, absorbs 51.7 by direct transitions. With only the radiative loss of a perfect absorber with that gap, a film's efficiency would be 19.1%.", "The onsets share the error of HSE06's gap. In our tests on 27 semiconductors to which it gave under 1 eV, HSE06 missed the measured gap by 0.2 eV on average."]}, "run_times": {"this_property": ["HSE06 single point with band energies (16 atoms, 40 k-points, bands at 4 k-points): 26 s on 32 vCPUs (Intel Xeon).", "r²SCAN+rVV10 single point with independent-particle optics, 2 runs (16 atoms, 80 k-points): 28 s (1 k-point for the optics, 26 empty bands) and 9.7 min (84 empty bands) on 16 vCPUs (AMD EPYC).", "Together these used 2.9 vCPU-hours."]}}